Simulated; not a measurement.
{"formula": "Cs2IrO2F4", "space_group": "C2/m", "property": "orbital make-up of the electronic states", "method": {"name": "r²SCAN, with Löwdin's projections of the states", "program": "our DFT code", "known_error": "In our tests on 61 crystals, our DFT code and VASP agreed within 0.05 eV on a centre and 1 point on a share nine times in ten, but another choice of orbitals often changes a share by 10 to 60% of itself, and typically moves a centre by 0.1 eV, or by 0.3 for an early metal's d and 0.7 for a metal's p."}, "notes": ["Our DFT code projects the states on free atoms' orbitals, made orthogonal by Löwdin's method, and our own script averages over energy, so counts and shares are approximate.", "A shell's centre is the mean energy of the middle 80% of its filled states, over all its element's atoms, and its marks are the means around their 10% and 90% points. Its count includes its share of the bonds, so a formally empty shell has one too.", "What a shell has below the lowest energy that is counted, as in the 2s bands of N, O and F, is left out, so its count can be short.", "Energies are from the valence-band top, and states are counted down to −12 eV, or −17 for Cs 5p. A shell may have gaps between its marks, so its centre is a mean and needn't be a level. Weight in a distant band can pull a mark far out, and the centre too.", "The shares of the highest filled and the lowest empty state are means over any states that are degenerate with them. Those within 0.3 eV can differ, since a flatter band nearby can outweigh that state.", "The rest of the states lies in shells that aren't named, such as most elements' outer s, or in no orbital, as between the atoms. Most metals' empty p shells aren't projected on, so their neighbours' counts and shares take in part of that weight.", "The empty d shell of Cs isn't projected on, so the other atoms' shares take in part of that weight.", "These states are calculated without spin–orbit coupling, which would split Cs 5p and Ir 5d.", "The remaining notes are on the crystal's structure and ground state.", "r²SCAN can choose the wrong magnetic order, or give one to a crystal that really has none."], "caution": "The crystal's structure or ground state is in some doubt; see the notes after the results.", "structure": {"cell": {"a": 10.746, "b": 6.318, "c": 4.985, "beta": 90.61}, "sites": [["Cs", "4i", 0.3335, 0, 0.7022], ["Ir", "2a", 0, 0, 0], ["O", "4i", 0.1347, 0, 0.2113], ["F", "8j", 0.0758, 0.2269, 0.7876]], "relaxed_in": "r²SCAN", "starting_structure": "a calculated one from the Alexandria database"}, "values": {"filled_shells": {"Cs 5p": {"electrons_per_atom": 5.9, "centre_eV": -7.1, "lower_mark_eV": -7.8, "upper_mark_eV": -5.8}, "Ir 5d": {"electrons_per_atom": 6.1, "centre_eV": -5.23, "lower_mark_eV": -7.6, "upper_mark_eV": -0.8}, "O 2p": {"electrons_per_atom": 4.7, "centre_eV": -3.33, "lower_mark_eV": -6.7, "upper_mark_eV": -1.6}, "F 2p": {"electrons_per_atom": 5.6, "centre_eV": -4.6, "lower_mark_eV": -7.2, "upper_mark_eV": -2.9}}, "shares_within_0.3_eV_of_the_valence_band_top_percent": {"O 2p": 53, "Ir 5d": 40, "F 2p": 4, "the rest": 3}, "shares_within_0.3_eV_of_the_conduction_band_bottom_percent": {"O 2p": 55, "Ir 5d": 39, "F 2p": 3, "the rest": 3}, "shares_of_the_highest_filled_state_percent": {"O 2p": 53, "Ir 5d": 40, "F 2p": 4, "the rest": 3}, "shares_of_the_lowest_empty_state_percent": {"O 2p": 56, "Ir 5d": 39, "F 2p": 3, "the rest": 3}}, "ground_state": {"method": "r²SCAN", "program": "our DFT code", "energy_above_hull_meV_per_atom": 16, "magnetic_order": "antiferromagnetic"}, "notes_on_the_results": {"notes": ["The highest energy at which Cs 5p holds most of the states is −6.69 eV, with no empty range between that and the next filled states.", "The remaining notes are on the crystal's structure and ground state.", "In r²SCAN, a gap as narrow as this crystal's is often half the real one, or less."]}, "run_times": {"this_property": ["Our DFT code, r²SCAN single point with density of states (18 atoms, 96 k-points, 640-point k-mesh for the density of states, spin-polarised): 2.5 min on 16 vCPUs (Intel Xeon)."]}}